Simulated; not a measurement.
{"formula": "Ti3MnCo2", "space_group": "P4/mmm", "property": "electric field gradients and quadrupole couplings", "method": {"name": "r²SCAN", "program": "dft", "known_error": "In our tests on 74 crystals, none a known magnet or with a U, 83 quadrupole couplings lay typically 10% from the measured ones, but small ones can be far off, and in four salts with nearly degenerate d orbitals Fe's Mössbauer splittings were mostly 1.6 to 3 times too large."}, "notes": ["The gradients are for atoms at rest. Vzz is the tensor's principal value of largest size. A coupling is the size of eQVzz/h, for the isotope's tabulated quadrupole moment Q (Stone, IAEA, INDC(NDS)-0833, 2021). A site's number counts its element's sites in the structure's order.", "The gradients are those of the magnetic state, whose order, uneven filling of the orbitals or slight distortion can give a site a gradient or an asymmetry that the structure's symmetry forbids. Where it makes a site's atoms differ, the largest is given. An NQR line leaves out the hyperfine field of that order, which would split it.", "The remaining notes are on the crystal's structure and ground state.", "r²SCAN puts the magnetic metals Cr, Fe and Co too low in energy beside many of their compounds, so one that has been made can seem unstable, most of all where that element is among its competing phases.", "r²SCAN can give a metal moments that are too large, or that the real one lacks, and can choose the wrong order."], "caution": "Some of these results are doubtful; see the notes after them.", "structure": {"cell": {"a": 2.973, "c": 8.926}, "sites": [["Ti", "1a", 0, 0, 0], ["Ti", "2g", 0, 0, 0.3395], ["Mn", "1d", 0.5, 0.5, 0.5], ["Co", "2h", 0.5, 0.5, 0.1646]], "relaxed_in": "r²SCAN", "starting_structure": "a calculated one from the Open Quantum Materials Database"}, "values": {"sites": {"Ti1": {"Vzz_1e21_V_per_m2": 0.44, "asymmetry": 0.0, "isotope": "49Ti", "quadrupole_coupling_size_MHz": 2.65, "highest_NQR_line_MHz": 0.567}, "Ti2": {"Vzz_1e21_V_per_m2": 0.29, "asymmetry": 0.0, "isotope": "49Ti", "quadrupole_coupling_size_MHz": 1.74, "highest_NQR_line_MHz": 0.373}, "Mn": {"Vzz_1e21_V_per_m2": 2.59, "asymmetry": 0.0, "isotope": "55Mn", "quadrupole_coupling_size_MHz": 20.7, "highest_NQR_line_MHz": 6.21}, "Co": {"Vzz_1e21_V_per_m2": -1.53, "asymmetry": 0.0, "Vzz_axis": "along c", "isotope": "59Co", "quadrupole_coupling_size_MHz": 15.5, "highest_NQR_line_MHz": 3.33}}}, "ground_state": {"method": "r²SCAN", "program": "dft", "energy_above_hull_meV_per_atom": 2, "magnetic_order": "ferromagnetic"}, "notes_on_the_results": {"notes": ["By Löwdin's projections, Co's d orbitals hold 7.83 electrons, and dxy + dx²−y² − (dxz + dyz)/2 − dz² is 0.00, with z along the axis of Vzz. These counts move charge from anions to cations, so they compare only between sites with like neighbours, and to about 0.03 electron. A positive imbalance makes Vzz more positive, but uneven p orbitals, which aren't counted, often outweigh it.", "At Ti1, Ti2 and Mn, a coarser mesh of k-points may change the gradient by up to a quarter, or by 0.04 × 10²¹ V/m² where it is small."]}, "run_times": {"this_property": ["r²SCAN single point with electric field gradients, 2 runs (6 atoms, spin-polarised): 35 s (2,250 k-points) and 66 s (4,800 k-points) on 16 vCPUs (AMD EPYC).", "r²SCAN single point (6 atoms, 1,152 k-points, spin-polarised): 86 s on 4 vCPUs (AMD EPYC).", "Together these used 33 vCPU-minutes."]}}